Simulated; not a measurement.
{"formula": "Y2Si2O7", "space_group": "P2_1/m", "property": "point defect", "of": {"defect": "interstitial Y"}, "method": {"name": "r²SCAN supercell at one k-point, searched from several starting structures in PBEsol, corrected for its size, and set against HSE06's band edges", "program": "VASP 6.6.1, with our DFT code for the band edges and the permittivity, and pydefect 0.10.1 for the correction", "known_error": "This sort of defect wasn't checked systematically, but donors' levels deeper than 0.1 eV were 0.4 eV from measured ones on average, and anion vacancies' 0.6 eV; formation energies were 0.5 eV off for Schottky and Frenkel pairs, nearly all in halides, and a like calculation of neutral oxygen vacancies was 0.8 eV off."}, "notes": ["Charges from +3 to −3 were calculated, in a supercell of 66 atoms whose images lie 9.5 Å apart. There, at one mean-value k-point, away from Γ, VASP relaxed 17 defect structures with PBEsol, and then, with r²SCAN, the best at each charge that the defect held. A relaxation stops, often at its first step in the second functional, once it is predicted to gain under 4 meV more in the first or 8 meV in the second, and that gain is counted. One that runs out of steps may have up to 50 meV left. The size correction (after Kumagai and Oba) uses a static permittivity of 8.8 to 10.1 by axis.", "Each charge's spin was chosen at a k-point that splits degenerate levels, and in PBEsol unless another came close there, so a higher one may be the true one. Only its likeliest places were calculated, so a lower one may have been missed. Only the nearest neighbours are listed, so longer bonds may be left out.", "The remaining notes are on the crystal's structure and ground state.", "A real form can lie above another if it is made at high pressure or temperature. DFT can also misrank two forms, as r²SCAN puts rutile above anatase, and hcp Co above bcc.", "The gap in r²SCAN is typically 20 to 30% too narrow, by our tests."], "caution": "Some of these results are doubtful; see the notes after them.", "values": {"stable_charges": null, "transition_levels": null, "formation_energy_with_fermi_level_at_valence_band_top_eV": null, "formation_energy_with_fermi_level_in_mid_gap_eV": null}, "structure": {"cell": {"a": 5.039, "b": 8.074, "c": 7.342, "beta": 108.82}, "sites": [["Y", "4f", 0.2296, 0.0079, 0.2521], ["Si", "2e", 0.1532, 0.25, 0.5732], ["Si", "2e", 0.7131, 0.25, 0.1326], ["O", "2e", 0.4279, 0.25, 0.1856], ["O", "2e", 0.9288, 0.25, 0.6872], ["O", "2e", 0.9897, 0.25, 0.3354], ["O", "4f", 0.2173, 0.5847, 0.9663], ["O", "4f", 0.3305, 0.0805, 0.5934]], "relaxed_in": "r²SCAN", "starting_structure": "a calculated one from the Materials Project"}, "ground_state": {"method": "r²SCAN", "program": "our DFT code", "energy_above_hull_meV_per_atom": 6, "magnetic_order": "none"}, "notes_on_the_results": {"notes": ["The band edges are HSE06's, by our DFT code, 7.1 eV apart. Aligned by the mean electrostatic potential, HSE06's valence-band top lies 0.82 eV below r²SCAN's, and its conduction-band bottom 0.27 eV above r²SCAN's, whose gap is 5.98 eV with the supercell's settings. Unless it is said below, a deep level stays put while those edges move, so its depth changes by that edge's shift.", "The defect's levels aren't settled, since at a charge of +1 the whole cell rearranged. Started from the same rearrangement, the perfect supercell gains nothing that matters in PBEsol, so the rearrangement is the defect's own, and reaches too far for this cell.", "The study goes on without counting those runs of the defect, so none of the numbers below is settled. As the Fermi level rises through the gap, the defect's charge goes from +3 to +2, then 0, then −2. (+3/+2) lies 4.60 eV above the valence-band top and 2.47 eV below the conduction-band bottom. (+2/0) lies 4.64 eV above the valence-band top and 2.43 eV below the conduction-band bottom. It takes more than one electron at once (negative U), and there the charge +1 lies 0.75 eV higher. (0/−2) lies 5.88 eV above the valence-band top and 1.19 eV below the conduction-band bottom. It takes more than one electron at once (negative U), and there the charge −1 lies 1.55 eV higher.", "At a charge of +3, it has 5 O at 2.03 to 2.43 Å, and one Si atom has moved 1.4 Å away from it. At a charge of +2, with one unpaired electron and 88% of the atoms' spin on two Y, it has 6 O at 2.21 to 2.51 Å. At a charge of 0, with one unpaired electron and 52% of the atoms' spin on one Y, it has 8 O at 2.23 to 2.54 Å, and 2 Si atoms have moved 0.9 to 1.0 Å away from it. At a charge of −2, with one unpaired electron and 85% of the atoms' spin on two Y, it has 6 O at 2.19 to 2.44 Å, and 2 Si atoms have moved 0.9 to 1.0 Å off their sites.", "Formation energy, not settled: 2.56 eV with the Fermi level in mid-gap (−8.04 eV at the valence-band top and 3.46 eV at the conduction-band bottom), under the conditions of growth that favour the defect most, with a chemical potential, counted from the element at 0 K, of −3.06 eV for Y, in equilibrium with elemental Si and solid Y₂SiO₅ from the Materials Project. Under the conditions that favour it least, it costs 5.47 eV more. Where the energy is below zero, the defect would form until it had moved the Fermi level.", "At a charge of +2 the defect can capture a hole from the valence-band top, which frees 4.60 eV. Its luminescence isn't settled, since its levels aren't, so these numbers are only for information. The atoms then move, by 14.6 amu^½ Å in mass-weighted distance, and give 1.37 eV to phonons, so the emission peaks at 3.23 eV. Of that relaxation, 0.64 eV is the correction for the cell's size, mostly for the ions' polarisation beyond it. The motion and its forces are only those within the cell. By the forces that set off that motion, the phonons' mean energy is 61 meV, and so the Huang–Rhys factor is 23. That makes the band 0.68 eV wide at half its height in the cold, and 0.75 eV at 300 K. The two states' parabolas cross 1.9 eV up, which is the classical barrier to capture without light. Any error in HSE06's gap passes into these energies.", "At a charge of +1 at least one starting structure didn't settle, or rearranged the whole cell, and is left out.", "These further numbers aren't settled. Another state at a charge of +1 isn't counted, since the whole cell rearranged. If it is counted, then by r²SCAN's own states, at +3, +2, +1, 0, −1, −2 and −3, (+3/+1) lies 2.50 eV below the conduction-band bottom, and (+1/0) lies 2.35 eV below the conduction-band bottom.", "The remaining notes are on the crystal's structure and ground state.", "The crystal lies 6 meV per atom above another structure of this formula, a measured one (COD 2013549) in space group C2/m."]}, "run_times": {"this_property": ["Our DFT code, r²SCAN single point (22 atoms, 36 k-points): 6 s on 4 vCPUs (AMD EPYC 9R45).", "Our DFT code, HSE06 single point with band energies (22 atoms, 24 k-points, bands at 1 k-point): 43 s on 16 vCPUs (AMD EPYC).", "Our DFT code, r²SCAN single point with band energies (22 atoms, 72 k-points, bands at 4 k-points): 31 s on 4 vCPUs (Intel Xeon Platinum 8259CL).", "Our DFT code, r²SCAN DFPT Γ-point phonons, permittivity and Born charges with their ground state (22 atoms, 36 k-points, further k-points of its own for the field's response): 3.3 min on 4 vCPUs (Intel Xeon Platinum 8259CL).", "pydefect, finite-size charge corrections, 24 runs: 2 to 3 s each on 4 vCPUs (AMD EPYC), summing to 67 s.", "Its runs, timed or not, include those on the perfect crystal, and any on an element, but not those behind its hull of competing phases."]}}